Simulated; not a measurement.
{"formula": "Cs2NaGdP2", "space_group": "Ibam", "property": "effective masses", "method": {"name": "r²SCAN+rVV10 without spin–orbit coupling or phonons, as the bare bands' conductivity masses, averaged over each edge's carriers at 300 K", "program": "The DFT code and BoltzTraP2 26.3.1", "known_error": "We have no test on magnets, whose masses depend strongly on the functional."}, "notes": ["A carrier's mass is the harmonic mean over directions.", "The distance to the next band is the least at one k-point, among the states within 0.1 eV of the edge.", "A density-of-states mass is that of one band with both spins which would hold as many carriers.", "Spin–orbit coupling on its heavy atoms can change the masses markedly.", "The moments are held in their order, which a real crystal may have lost at 300 K. Another order, even of nearly the same energy, can halve or double a heavy mass.", "Coordinates of k are in the reciprocal axes of the conventional cell.", "The remaining notes are on the crystal's structure and ground state.", "The gap in r²SCAN+rVV10 is typically 20 to 30% too narrow, by our tests.", "r²SCAN+rVV10 can choose the wrong magnetic order, or give one to a crystal that really has none."], "caution": "The crystal's structure or ground state is in some doubt; see the notes after the results.", "values": {"electron_mass_mₑ": 0.52, "electron_masses_by_direction_mₑ": {"along c": 0.31, "along a": 0.6, "along b": 1.1}, "electron_density_of_states_mass_mₑ": 0.36, "effective_density_of_conduction_states_at_300_K_per_cm3": 5.5e+18, "conduction_bottom_at": "Γ", "distance_to_the_next_conduction_band_of_its_spin_eV": 0.23, "distance_to_the_conduction_bottom_of_the_other_spin_eV": 0.21, "hole_mass_mₑ": 1.1, "hole_masses_by_direction_mₑ": {"along c": 0.66, "along a": 1.1, "along b": 5.9}, "hole_density_of_states_mass_mₑ": 1.2, "effective_density_of_valence_states_at_300_K_per_cm3": 3.2e+19, "valence_top_at": "near k = (0.52, 0, 0)", "distance_to_the_next_valence_band_of_its_spin_eV": 0.29, "distance_to_the_valence_top_of_the_other_spin_eV": 0.19}, "structure": {"cell": {"a": 7.077, "b": 15.966, "c": 7.101}, "sites": [["Cs", "8j", 0.2053, 0.1839, 0], ["Na", "4a", 0, 0, 0.25], ["Gd", "4b", 0.5, 0, 0.25], ["P", "8j", 0.2237, 0.4107, 0]], "relaxed_in": "r²SCAN+rVV10", "starting_structure": "a calculated one, made by putting other elements into a structure from the Materials Project or the Crystallography Open Database and relaxing it with the learned potential PET-OMat"}, "ground_state": {"method": "r²SCAN+rVV10", "program": "dft", "energy_above_hull_meV_per_atom": 0, "magnetic_order": "ferromagnetic", "kind_of_order_is_decided_in_this_method": false}, "notes_on_the_results": {"notes": ["The remaining notes are on the crystal's structure and ground state.", "The magnetic order is undecided, since the lowest states are too close to rank with confidence.", "The gap depends on the order: in r²SCAN+rVV10 and on the same k-points, another state, with opposed spins and no net moment, has a gap that is 0.16 eV wider."]}, "run_times": {"this_property": ["r²SCAN+rVV10 single point with band energies, 7 runs (12 atoms, 128 k-points, spin-polarised): from 8 s (bands at 1 k-point) to 74 s (bands at 320 k-points) on 16 vCPUs, summing to 3.9 min.", "BoltzTraP2, band interpolation and Boltzmann transport (12 atoms, 11 bands, 503 irreducible k-points): 12 s on 4 vCPUs (Intel Xeon).", "Together these used 63 vCPU-minutes."]}}